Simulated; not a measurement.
{"formula": "Nb3TeI7", "space_group": "P3m1", "property": "point defect", "of": {"defect": "I vacancy", "site": ["I", "3d", 0.5012, 0.4988, 0.2229]}, "method": {"name": "r²SCAN+rVV10 supercell at one k-point, searched from several starting structures in PBEsol, corrected for its size, and set against HSE06's band edges", "program": "VASP 6.6.1, with our DFT code for the band edges and the permittivity, and pydefect 0.10.1 for the correction", "known_error": "Seven anion vacancies' levels were 0.6 eV from measured ones on average; formation energies were 0.5 eV off for Schottky and Frenkel pairs, nearly all in halides, and a like calculation of neutral oxygen vacancies was 0.8 eV off."}, "notes": ["Charges from +3 to −1 were calculated, in a supercell of 55 atoms whose images lie 10.3 Å apart. There, at one mean-value k-point, away from Γ, VASP relaxed 15 defect structures with PBEsol, and then, with r²SCAN+rVV10, the best at each charge that the defect held. A relaxation stops, often at its first step in the second functional, once it is predicted to gain under 4 meV more in the first or 8 meV in the second, and that gain is counted. One that runs out of steps may have up to 50 meV left. The size correction (after Kumagai and Oba) uses a static permittivity of 7.4 to 11.0 by axis. Of three sites it is on the one that is lowest at a charge of +1, by 0.48 and 0.99 eV in PBEsol. Its other charges were started only there, and on another site its levels may differ."], "caution": "Some of these results are doubtful; see the notes after them.", "values": {"host_band_gap_eV": 1.17, "stable_charges": [1, 0], "transition_levels": [{"charges": "+1/0", "above_valence_band_eV": 1.04, "below_conduction_band_eV": 0.13, "kind": "shallow donor"}], "formation_energy_with_fermi_level_at_valence_band_top_eV": {"+1": 0.49, "0": 1.53}, "formation_energy_with_fermi_level_in_mid_gap_eV": 1.07, "growth_for_these_energies": {"chemical_potentials_from_elements_at_0_K_eV": {"I": -0.91}, "in_equilibrium_with": ["solid Nb₃Te from the Materials Project"]}}, "structure": {"cell": {"a": 7.67, "c": 6.949}, "sites": [["Nb", "3d", 0.132, 0.868, 0], ["Te", "1a", 0, 0, 0.2971], ["I", "1b", "1/3", "2/3", 0.7865], ["I", "3d", 0.5012, 0.4988, 0.2229], ["I", "3d", 0.8309, 0.1691, 0.7363]], "relaxed_in": "r²SCAN+rVV10", "starting_structure": "a calculated one from the Materials Project"}, "ground_state": {"method": "r²SCAN+rVV10", "program": "our DFT code", "energy_above_hull_meV_per_atom": 0, "magnetic_order": "none"}, "notes_on_the_results": {"notes": ["Aligned by the mean electrostatic potential, HSE06's valence-band top lies 0.32 eV below r²SCAN+rVV10's, and its conduction-band bottom 0.24 eV above r²SCAN+rVV10's, whose gap is 0.61 eV with the supercell's settings. These values leave out spin–orbit coupling, which narrows the ground state's gap by 0.07 eV. Unless it is said below, a deep level stays put while those edges move, so its depth changes by that edge's shift.", "The level (+1/0) is shallow: no deeper state of its electron was found by a search that began in PBEsol, and a hydrogen-like model with a calculated band mass of 0.93 free-electron masses binds it by roughly 0.13 eV.", "At a charge of +1, its 2 nearest Nb (at first 2.93 Å away) move about 0.2 Å outwards.", "By these energies the crystal can't form from I₂ at 1000 K and 1 bar (−1.06 eV for I), so the growth that needs the least of that gas is taken, whether or not it is the best.", "With the Fermi level at the valence-band top, the formation energy is 3.06 eV at a charge of −1. By these runs that charge is never stable, and in a larger cell the defect may not keep it.", "The remaining notes are on the crystal's structure and ground state.", "At its size, the gap in r²SCAN+rVV10 is typically 20 to 40% too narrow, by our tests, and can be under half the real one."]}, "run_times": {"this_property": ["Our DFT code, r²SCAN single point, 2 runs (11 atoms): 13 s (36 k-points) and 23 s (150 k-points) on 4 vCPUs (AMD EPYC).", "Our DFT code, r²SCAN single point with band energies (11 atoms, 80 k-points, bands at 51 k-points): 15 s on 16 vCPUs (AMD EPYC).", "Our DFT code, r²SCAN single point with band energies (11 atoms, 80 k-points, bands at 10 k-points): 17 s on 4 vCPUs (AMD EPYC).", "Our DFT code, HSE06 single point (11 atoms, 48 k-points): 76 s on 16 vCPUs (Intel Xeon).", "Our DFT code, r²SCAN single point with band energies (11 atoms, 80 k-points, bands at 4 k-points): 14 s on 4 vCPUs (Intel Xeon).", "Our DFT code, r²SCAN DFPT Γ-point phonons, permittivity and Born charges with their ground state (11 atoms, 150 k-points, further k-points of its own for the field's response): 2.4 min on 16 vCPUs (Intel Xeon).", "pydefect, finite-size charge corrections, 15 runs: 2 to 3 s each on 4 vCPUs, summing to 33 s.", "Its runs, timed or not, include those on the perfect crystal, and any on an element, but not those behind its hull of competing phases."]}}